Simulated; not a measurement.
{"formula": "MgSO3·6H2O", "space_group": "R3", "property": "phonon spectrum", "method": {"name": "harmonic phonons by finite displacements in r²SCAN+rVV10", "program": "The DFT code for the forces and phonopy 4.13 for the dynamical matrices, with our own scripts for the force constants, their interpolation and the sums", "known_error": "In our tests of r²SCAN on insulators without moments, the highest optical frequency at Γ, without any longitudinal shift, was typically 1.3% from the measured one (91 crystals) and the entropy at 298 K 1.2% (62), with nine in ten within about 6 and 4%, but one soft polar mode was 30% too low. Those tests had phonopy's usual interpolation, and not this one, which hasn't been tested against measurement. It's least sure for the softest sound waves, which it can make too stiff or too soft, and so for the displacements, above all in layers, chains or molecules."}, "notes": ["The force constants are from frozen waves at 4 distinct wavevectors, on a superlattice that is at least 11 Å across.", "The LO–TO splitting is from Born charges and ε∞ found by perturbation theory with r²SCAN.", "The optical frequencies at Γ are without the shift of the longitudinal modes.", "The sums over the modes are given whether or not the crystal survives to each temperature, and leave out anharmonicity and thermal expansion.", "The low modes, which move whole molecules or free atoms against one another, weren't tested against measurement.", "An instability between the calculated wavevectors could be missed, as could a weak one to a uniform strain.", "The Debye temperature is that of a Debye spectrum with the same mean frequency, and can lie far from the usual one, which rests on the sound waves.", "Wavevectors q are in the reciprocal axes of the conventional cell.", "The remaining notes are on the crystal's structure and ground state.", "In a crystal of molecules, the gap in r²SCAN+rVV10 was typically 35 to 45% narrower than by G₀W₀ in our tests."], "caution": "Some of these results are doubtful; see the notes after them.", "structure": {"cell": {"a": 8.729, "c": 9}, "sites": [["Mg", "3a", 0, 0, -0.0021], ["H", "9b", 0.0143, 0.5977, 0.7869], ["H", "9b", 0.026, 0.8438, 0.2485], ["H", "9b", 0.035, 0.4793, 0.5042], ["H", "9b", 0.1269, 0.3626, 0.5015], ["S", "3a", 0, 0, 0.5034], ["O", "9b", 0.0009, 0.8101, 0.1419], ["O", "9b", 0.0524, 0.8725, 0.4309], ["O", "9b", 0.1318, 0.4676, 0.5465]], "relaxed_in": "r²SCAN+rVV10", "starting_structure": "a measured one from the Crystallography Open Database"}, "values": {"has_imaginary_modes": false, "highest_frequency_cm-1": 3523, "optical_frequencies_at_gamma_cm-1": [101, 101, 106, 106, 124, 139, 185, 185, 188, 225, 232, 232, 235, 252, 252, 291, 291, 293, 339, 339, 386, 434, 447, 447, 491, 491, 574, 574, 579, 612, 680, 680, 681, 722, 753, 753, 772, 772, 772, 861, 861, 887, 908, 908, 945, 962, 962, 965, 1665, 1665, 1674, 1704, 1704, 1705, 3108, 3110, 3110, 3244, 3244, 3260, 3351, 3351, 3411, 3483, 3483, 3489], "highest_longitudinal_frequency_at_gamma_cm-1": 3523, "frequencies_at_zone_boundary_cm-1": {"q = (1/2, 0, 1/2)": [49, 54, 70, 82, 104, 114, 132, 135, 140, 153, 161, 196, 211, 212, 230, 248, 252, 270, 289, 297, 305, 349, 357, 389, 424, 438, 448, 494, 495, 565, 576, 587, 617, 683, 685, 692, 730, 742, 764, 765, 773, 822, 844, 853, 894, 914, 924, 954, 957, 963, 988, 1664, 1667, 1679, 1691, 1704, 1722, 3105, 3115, 3138, 3242, 3265, 3269, 3353, 3374, 3425, 3482, 3492, 3505], "q = (0, 1/2, 1)": [63, 69, 74, 85, 95, 109, 117, 128, 145, 156, 174, 198, 207, 215, 225, 251, 263, 274, 285, 292, 312, 332, 337, 372, 436, 454, 460, 489, 492, 566, 574, 584, 617, 678, 685, 698, 735, 743, 756, 769, 788, 811, 833, 864, 879, 920, 929, 947, 964, 968, 991, 1664, 1666, 1680, 1685, 1709, 1726, 3096, 3118, 3148, 3242, 3260, 3274, 3353, 3366, 3428, 3478, 3487, 3514], "q = (0, 0, 3/2)": [67, 70, 70, 96, 96, 98, 127, 127, 150, 164, 164, 190, 208, 208, 213, 270, 270, 270, 286, 286, 327, 330, 330, 372, 440, 440, 447, 501, 501, 571, 577, 577, 618, 684, 687, 687, 742, 743, 743, 788, 788, 813, 848, 848, 855, 927, 942, 942, 970, 973, 973, 1665, 1665, 1678, 1693, 1693, 1736, 3106, 3106, 3161, 3250, 3250, 3270, 3355, 3355, 3444, 3476, 3476, 3515]}, "dispersion_cm-1": {"(ζ, 0, 0)": {"ζ = 0": [0, 0, 0, 101, 101, 106, 108, 124, 139, 185, 188, 195, 225, 232, 235, 239, 252, 253, 291, 293, 317, 339, 340, 386, 434, 447, 452, 491, 492, 574, 579, 583, 612, 680, 681, 688, 722, 753, 766, 772, 772, 776, 861, 883, 887, 908, 938, 945, 962, 965, 998, 1665, 1668, 1674, 1704, 1705, 1709, 3108, 3110, 3113, 3244, 3260, 3276, 3351, 3402, 3411, 3483, 3489, 3523], "ζ = 3/4*": [54, 64, 76, 93, 99, 109, 122, 138, 146, 151, 171, 189, 207, 213, 220, 260, 265, 271, 278, 292, 313, 338, 346, 377, 437, 443, 448, 491, 500, 567, 575, 583, 618, 679, 686, 699, 732, 743, 753, 774, 782, 816, 845, 851, 879, 919, 934, 944, 963, 969, 987, 1663, 1666, 1680, 1683, 1710, 1726, 3097, 3113, 3159, 3245, 3257, 3271, 3354, 3361, 3433, 3477, 3484, 3514], "ζ = 3/2": [63, 69, 74, 85, 95, 109, 117, 128, 145, 156, 174, 198, 207, 215, 225, 251, 263, 274, 285, 292, 312, 332, 337, 372, 436, 454, 460, 489, 492, 566, 574, 584, 617, 678, 685, 698, 735, 743, 756, 769, 788, 811, 833, 864, 879, 920, 929, 947, 964, 968, 991, 1664, 1666, 1680, 1685, 1709, 1726, 3096, 3118, 3148, 3242, 3260, 3274, 3353, 3366, 3428, 3478, 3487, 3514]}, "(ζ, ζ, 0)": {"ζ = 0": [0, 0, 0, 101, 101, 106, 108, 124, 139, 185, 188, 195, 225, 232, 235, 239, 252, 253, 291, 293, 317, 339, 340, 386, 434, 447, 452, 491, 492, 574, 579, 583, 612, 680, 681, 688, 722, 753, 766, 772, 772, 776, 861, 883, 887, 908, 938, 945, 962, 965, 998, 1665, 1668, 1674, 1704, 1705, 1709, 3108, 3110, 3113, 3244, 3260, 3276, 3351, 3402, 3411, 3483, 3489, 3523], "ζ = 1/3*": [54, 61, 76, 85, 98, 110, 125, 136, 146, 154, 180, 185, 197, 213, 228, 250, 268, 272, 287, 295, 307, 339, 346, 380, 429, 446, 456, 492, 495, 567, 575, 585, 615, 676, 685, 696, 731, 747, 758, 769, 784, 809, 833, 865, 887, 918, 932, 951, 959, 967, 991, 1664, 1666, 1678, 1687, 1708, 1723, 3097, 3116, 3140, 3241, 3263, 3274, 3353, 3373, 3428, 3480, 3487, 3516], "ζ = 1/2": [63, 69, 74, 85, 95, 109, 117, 128, 145, 156, 174, 198, 207, 215, 225, 251, 263, 274, 285, 292, 312, 332, 337, 372, 436, 454, 460, 489, 492, 566, 574, 584, 617, 678, 685, 698, 735, 743, 756, 769, 788, 811, 833, 864, 879, 920, 929, 947, 964, 968, 991, 1664, 1666, 1680, 1685, 1709, 1726, 3096, 3118, 3148, 3242, 3260, 3274, 3353, 3366, 3428, 3478, 3487, 3514]}, "(0, 0, ζ)": {"ζ = 0": [0, 0, 0, 101, 101, 106, 106, 124, 139, 185, 185, 196, 232, 232, 232, 252, 252, 252, 291, 291, 303, 339, 339, 386, 439, 447, 447, 491, 491, 574, 574, 585, 619, 680, 680, 697, 723, 753, 753, 772, 772, 804, 861, 861, 891, 908, 908, 953, 962, 962, 966, 1665, 1665, 1681, 1704, 1704, 1705, 3110, 3110, 3200, 3244, 3244, 3270, 3351, 3351, 3416, 3483, 3483, 3495], "ζ = 3/4*": [32, 54, 72, 96, 100, 114, 127, 130, 141, 151, 173, 197, 219, 219, 223, 253, 255, 265, 277, 288, 316, 343, 348, 380, 439, 442, 447, 489, 498, 566, 579, 579, 621, 683, 690, 696, 732, 735, 752, 774, 780, 810, 851, 865, 872, 915, 929, 944, 964, 970, 979, 1663, 1666, 1682, 1684, 1714, 1719, 3097, 3112, 3182, 3246, 3251, 3269, 3353, 3355, 3427, 3479, 3483, 3509], "ζ = 3/2": [67, 70, 70, 96, 96, 98, 127, 127, 150, 164, 164, 190, 208, 208, 213, 270, 270, 270, 286, 286, 327, 330, 330, 372, 440, 440, 447, 501, 501, 571, 577, 577, 618, 684, 687, 687, 742, 743, 743, 788, 788, 813, 848, 848, 855, 927, 942, 942, 970, 973, 973, 1665, 1665, 1678, 1693, 1693, 1736, 3106, 3106, 3161, 3250, 3250, 3270, 3355, 3355, 3444, 3476, 3476, 3515]}}, "density_of_states": {"bin_width_cm-1": 200, "percent_of_modes": [18, 17, 12, 13, 14, 0, 0, 0, 9, 0, 0, 0, 0, 0, 0, 4, 7, 6]}, "mean_frequency_cm-1": 1077, "mean_frequency_by_element_cm-1": {"Mg": 315, "H": 1685, "S": 483, "O": 417}, "debye_temperature_of_the_mean_frequency_K": 2065, "widest_gap_cm-1": 1360, "branch_groups": [{"branches": 23, "range_cm-1": [0, 357], "kinetic_energy_percent": {"O": 80}}, {"branches": 1, "range_cm-1": [371, 389], "kinetic_energy_percent": {"O": 86}}, {"branches": 3, "range_cm-1": [424, 460], "kinetic_energy_percent": {"O": 50, "Mg": 41}}, {"branches": 2, "range_cm-1": [487, 502], "kinetic_energy_percent": {"O": 79}}, {"branches": 3, "range_cm-1": [565, 587], "kinetic_energy_percent": {"H": 91}}, {"branches": 1, "range_cm-1": [612, 621], "kinetic_energy_percent": {"O": 55, "S": 25, "H": 19}}, {"branches": 3, "range_cm-1": [675, 701], "kinetic_energy_percent": {"H": 91}}, {"branches": 6, "range_cm-1": [722, 822], "kinetic_energy_percent": {"H": 91}}, {"branches": 3, "range_cm-1": [829, 894], "kinetic_energy_percent": {"H": 69, "O": 18, "S": 12}}, {"branches": 6, "range_cm-1": [908, 998], "kinetic_energy_percent": {"H": 65, "O": 25, "S": 10}}, {"branches": 2, "range_cm-1": [1663, 1668], "kinetic_energy_percent": {"H": 94}}, {"branches": 4, "range_cm-1": [1674, 1736], "kinetic_energy_percent": {"H": 94}}, {"branches": 3, "range_cm-1": [3096, 3200], "kinetic_energy_percent": {"H": 93}}, {"branches": 3, "range_cm-1": [3240, 3276], "kinetic_energy_percent": {"H": 94}}, {"branches": 2, "range_cm-1": [3351, 3402], "kinetic_energy_percent": {"H": 94}}, {"branches": 1, "range_cm-1": [3411, 3444], "kinetic_energy_percent": {"H": 95}}, {"branches": 3, "range_cm-1": [3475, 3523], "kinetic_energy_percent": {"H": 94}}], "zero_point_energy_meV_per_atom": 200.2, "vibrational_free_energy_meV_per_atom": {"50 K": 200, "100 K": 199, "200 K": 193, "298 K": 182, "600 K": 127, "1000 K": 13}, "vibrational_entropy_J_per_K_mol_atoms": {"50 K": 1.1, "100 K": 3.5, "200 K": 8.2, "298 K": 12.4, "600 K": 22.5, "1000 K": 31.8}, "isochoric_heat_capacity_J_per_K_mol_atoms": {"50 K": 2.1, "100 K": 4.9, "200 K": 9.0, "298 K": 12.0, "600 K": 16.8, "1000 K": 19.7}, "isochoric_specific_heat_at_298_K_J_per_g_K": 1.3, "mean_on_site_force_constant_N_per_m": {"Mg": 180, "H": 249, "S": 698, "O": 457}, "rms_displacement_along_one_axis_at_298_K_Å": {"Mg": 0.121, "H": 0.185, "S": 0.138, "O": 0.156}, "rms_displacement_along_one_axis_at_0_K_Å": {"Mg": 0.058, "H": 0.136, "S": 0.056, "O": 0.075}, "rms_displacement_by_axis_at_298_K_Å": {"Mg": {"c": 0.133, "perpendicular to c": 0.115}, "H": {"c": 0.2, "perpendicular to c": 0.177}, "S": {"c": 0.128, "perpendicular to c": 0.143}, "O": {"c": 0.18, "perpendicular to c": 0.142}}}, "measured": ["Measured: standard entropy 351 J/(mol K) for MgSO3(H2O)6 (trigonal, 298 K).", "Measured: standard entropy 15.3 J/(K·mol of atoms) (trigonal, 298 K)."], "ground_state": {"method": "r²SCAN+rVV10", "program": "dft", "energy_above_hull_meV_per_atom": 17, "magnetic_order": "none"}, "notes_on_the_results": {"notes": ["For the interpolation, each force constant, apart from the dipoles' part, which is summed by Ewald's method, is shared among its pair's periodic images, with weights that fall as the seventh power of their distance, and the shares are then adjusted to meet Born and Huang's conditions of rotational invariance and zero stress. That leaves the modes at the superlattice's own wavevectors as they were calculated.", "The zone's boundary is listed only where a wave doubles the cell. The softest mode there has 69% of its kinetic energy on O, 14% on S and 13% on Mg, and moves the atoms mostly along c.", "The displacements are rough, since they rest on long waves that slide layers, chains or molecules past one another.", "The dispersion's lines are in the reciprocal axes of the conventional cell, and run from Γ up to the wave that doubles the primitive cell. A point with * is interpolated, which is least sure for the lowest branches, and can make a real mode imaginary, or an imaginary one real. At ζ = 0 the longitudinal modes have their shift for that direction."]}, "run_times": {"this_property": ["r²SCAN+rVV10 single point (23 atoms, 4×4×4 k-mesh): 19 s on 4 vCPUs (Intel Xeon).", "r²SCAN+rVV10 single point, 207 runs: from 5 s (23 atoms, 4×4×4 k-mesh) to 27 s (46 atoms, 32 k-points) on 16 vCPUs (Intel Xeon), summing to 40 min.", "r²SCAN DFPT permittivity and Born charges with their ground state (23 atoms, 54 k-points, further k-points of its own for the field's response): 6 s on 16 vCPUs (Intel Xeon).", "phonopy, phonon spectrum and thermal properties from given force constants (23 atoms): 8 s on 4 vCPUs (AMD EPYC).", "phonopy, phonon spectrum and thermal properties from given force constants (23 atoms): 48 s on 1 vCPU (Intel Xeon).", "phonopy, phonon density of states from given force constants (23 atoms): 15 s on 1 vCPU (Intel Xeon).", "phonopy, phonon dispersion from given force constants (23 atoms): 1 s on 1 vCPU (Intel Xeon).", "Together these used 11 vCPU-hours."]}}